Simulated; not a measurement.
{"formula": "SrAg5", "space_group": "P6/mmm", "property": "orbital make-up of the electronic states", "method": {"name": "r²SCAN, with Löwdin's projections of the states", "program": "our DFT code", "known_error": "In our tests on 61 crystals, our DFT code and VASP agreed within 0.05 eV on a centre and 1 point on a share nine times in ten, but another choice of orbitals often changes a share by 10 to 60% of itself, and typically moves a centre by 0.1 eV, or by 0.3 for an early metal's d and 0.7 for a metal's p."}, "notes": ["Our DFT code projects the states on free atoms' orbitals, made orthogonal by Löwdin's method, and our own script averages over energy, so counts and shares are approximate.", "A shell's centre is the mean energy of the middle 80% of its filled states, over all its element's atoms, and its marks are the means around their 10% and 90% points. Its count includes its share of the bonds, so a formally empty shell has one too.", "Energies are from the Fermi level, and states are counted down to −12 eV. A shell may have gaps between its marks, so its centre is a mean and needn't be a level. Weight in a distant band can pull a mark far out, and the centre too.", "Densities of states are of both spins, and are converged to about 5%, except beside narrow peaks and in dips. Those at the Fermi level are averaged over about 0.1 eV, so beside a steep edge they take in its tail.", "The empty d shell of Sr is projected on for the shares, and not for the counts.", "The d shell of Sr is wide enough to take in part of the neighbours' states, so its weight at the Fermi level can be too high."], "caution": "Some of these results are doubtful; see the notes after them.", "values": {"filled_shells": {"Ag 4d": {"electrons_per_atom": 9.9, "centre_eV": -4.92, "lower_mark_eV": -6.1, "upper_mark_eV": -3.8}}, "states_at_the_fermi_level_per_eV_per_atom": 0.38, "mean_states_per_eV_per_atom_in_ranges_from_the_fermi_level": {"−1.5 to 0 eV": 0.27, "−0.3 to 0 eV": 0.33, "0 to 0.3 eV": 0.4, "0 to 1.5 eV": 0.45}, "shares_at_the_fermi_level_percent": {"Sr 4d": 25, "Ag 4d": 11, "the rest": 64}, "states_at_the_fermi_level_per_eV_per_atom_of_its_element": {"Sr 4d": 0.56, "Ag 4d": 0.049}}, "structure": {"cell": {"a": 5.705, "c": 4.604}, "sites": [["Sr", "1a", 0, 0, 0], ["Ag", "2c", "1/3", "2/3", 0], ["Ag", "3g", 0.5, 0, 0.5]], "relaxed_in": "r²SCAN", "starting_structure": "a measured one from the Crystallography Open Database"}, "ground_state": {"method": "r²SCAN", "program": "our DFT code", "energy_above_hull_meV_per_atom": 0, "magnetic_order": "none"}, "notes_on_the_results": {"notes": ["Within 1.5 eV of the Fermi level the density of states, per eV and atom and averaged over about 0.1 eV, is highest (0.58) at +1.00 eV. Within 1.5 eV of the Fermi level it is lowest (0.22) at the lower end of that range.", "The rest of the states lies in shells that aren't named, such as most elements' outer s, or in no orbital, as between the atoms. At the Fermi level it is so large that the named shells are a poor description. Most metals' empty p shells aren't projected on, so their neighbours' counts and shares take in part of that weight."]}, "run_times": {"this_property": ["Our DFT code, r²SCAN single point with density of states, 2 runs (6 atoms, 392 k-points, 2,366-point k-mesh for the density of states): 13 to 33 s each on 4 vCPUs.", "Of these, the runs added for the analysis of the shells used 2.2 vCPU-minutes.", "Of these, the runs added for the analysis of the Fermi level used 52 vCPU-seconds."]}}